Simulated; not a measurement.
{"step": "ScCp2Cl* + Al(CH3)2Cl* → ScCp2* + Al(CH3)2Cl2*", "abbreviations": {"Cp": "cyclopentadienyl, C5H5"}, "face": "Al₃Sc(111)", "about": "Part of a network of reactions for the thermal atomic layer deposition of Al3Sc on itself. The slab was cut from the crystal at rev-vdW-DF2's lattice (a = 4.094 Å), and is 7.3 Å thick, with its lowest 50% of atoms held and Al and Sc outermost. In rev-vdW-DF2 it had the lowest surface energy of 9 endings of 5 low-index faces that aren't polar, each in its smallest cell, at chemical potentials midway between those of the film's equilibria with its two neighbouring solids. In rev-vdW-DF2's tests of this slab with Cl, CO and an adatom, a finer k-mesh than the energies' moved an energy of adsorption by up to 0.03 eV (2.3%), a wider cell (where the site was the same) by 0.04 eV (2.8%), and more held layers by 0.11 eV (7.6%), where the percentages are of those energies' mean size.", "method": "Plane-wave PAW DFT in our DFT code. rev-vdW-DF2 made the structures and vibrations, from starts that learned potentials proposed, and r²SCAN+rVV10, optB88-vdW and RPBE are single points on those structures. optB88-vdW is close kin to rev-vdW-DF2, so their agreement shows little, and RPBE has no dispersion, so it binds large fragments too weakly. A star marks what is adsorbed. Each fragment is alone in its cell on a clean face, where a film that grows is crowded and rough. Energies are electronic, with no zero-point energy unless they say so. The slab is Al84Sc28, with its lowest 56 atoms held, in a cell of 2.03 nm² by 27.5 Å, with a dipole correction. Its k-mesh is 2×2 shifted for structures and 2×2 shifted for energies, which are extrapolated from a Gaussian smearing of 0.2 eV. Each energy had a search for lower electronic states. rev-vdW-DF2's also tested for a magnet, and the other methods have spin only where it found one. Wavenumbers are with the slab held still, so by the reduced mass the stretch of a bond to one of its atoms is too low, by up to about half where that atom is much the lighter. Reactants and products are each at their lowest found, and apart, from runs that aren't among those timed here. For a metal complex that any cycle doses, a whole silane, H2, O2, O3 and N2O, that is only among the forms in which it lands from the gas. Atoms count as bonded within 1.22 times the sum of their covalent radii plus 0.1 Å, and hollows of different stacking aren't told apart.", "search": "The learned potential PET-MAD began 18 scans and 40 guesses with the bonds half made, and refined the lowest, which it also tried at 24 other places. Another learned potential climbed from 32 copies of the lowest tops. DFT tried 3 of the lowest paths, and a lower one may exist. Moves between sites and conformers are taken to be faster than the step. One calculator jumped between all these structures, which is the likely cause of any warning on its trajectory's energy.", "known_errors": ["Against 15 barriers of small molecules on Ru, Rh, Ir and NiAl, derived from measurements (three are those of functionals that match molecular beams, one of them RPBE), the mean absolute error was 0.41 eV (46% of the mean size) in rev-vdW-DF2, 0.50 (55%) in r²SCAN+rVV10, 0.35 (39%) in optB88-vdW and 0.16 (18%) in RPBE. On average rev-vdW-DF2 put the 7 from the gas 0.56 eV (77%) too low, the 5 splittings on the surface 0.29 eV (31%) too low and the 3 recombinations 0.28 eV (22%) too high. In rev-vdW-DF2, 29 differences between them of over 0.2 eV (0.87 on average) were 58% off, and 86% had the right sign. So rev-vdW-DF2 missed our pass mark (0.2 eV and 25%, with differences under 50% off and 85% right in sign). RPBE met it. Trends between faces are barely tested. No measured case had a halogen, a precursor or a large ligand, or was on Mo or a silicide.", "In all 26 whole reactions that were checked against tabulated enthalpies (of metal halides, carbonyls and RuO₄), all four methods put the way from the gaseous precursor to the film too far uphill, by a mean 1.6 to 1.9 eV a molecule (47% to 57% of the mean size). Their spread doesn't show this error, and how it's shared among the steps is unknown.", "A random 162 steps were searched again on PET-MAD alone, about three times as hard and from another seed. In rev-vdW-DF2 its top was over 0.1 eV lower (about 14% of a typical barrier) in 24, and that much higher in 11. Only 10 of the lower ones were converged saddles that lead to the products, and those were at most 0.5 eV lower.", "As a test of the program alone, VASP made r²SCAN+rVV10 single points on the same structures for 1099 steps of smaller fragments without spin. Its barriers differed from our DFT code's by a mean 0.004 eV (0.6% of their mean size), and by at most 0.03."], "outcome": "On the lowest proposed path DFT couldn't converge this step's saddle, so the barrier is only an estimate, which may be too high or too low. The top is no stationary point: DFT relaxed it with its reacting coordinates held where PET-MAD's path was highest, and with springs on any other bond within the adsorbate that was about to part. ", "reaction_energy_eV": {"rev-vdW-DF2": 0.37, "r²SCAN+rVV10": 0.43, "optB88-vdW": 0.42, "RPBE": 0.71, "range": "0.34 eV, 70% of their mean size (0.06 eV without RPBE)", "signs": "agree"}, "in_rev-vdW-DF2": {"apart": {"ScCp2Cl*": "Cl to 1 Sc", "Al(CH3)2Cl*": "Al to 2 Al and 1 Sc; Cl to 1 Sc", "Al(CH3)2Cl2*": "Cl to 1 Sc (×2)", "ScCp2*": "Sc to 3 Al and 1 Sc; C to 1 Sc (×5)"}, "at_the_top": {"bonds_to_the_slab_Å": {"Sc1–Al(s)": [3.27, 3.35], "H3–Sc(s)": [2.19], "Cl22–Sc(s)": [2.6], "Al23–Al(s)": [2.84, 3.15], "Al23–Sc(s)": [3.34], "Cl32–Al(s)": [2.61], "Cl32–Sc(s)": [2.62]}, "own_bonds_Å": {"Sc1–C2": 2.63, "Sc1–C4": 2.61, "C2–C4": 1.42, "Sc1–C6": 2.52, "C4–C6": 1.41, "Sc1–C8": 2.46, "C6–C8": 1.42, "Sc1–C10": 2.55, "C2–C10": 1.42, "C8–C10": 1.42, "Sc1–C12": 2.56, "Sc1–C14": 2.5, "C12–C14": 1.42, "Sc1–C16": 2.51, "C14–C16": 1.42, "Sc1–C18": 2.52, "C16–C18": 1.41, "Sc1–C20": 2.56, "C12–C20": 1.42, "C18–C20": 1.42, "Sc1–Cl22": 2.72, "Al23–C24": 1.98, "Al23–C28": 1.98, "Al23–Cl32": 2.64}, "bader_charge_e": -0.88, "bader_charges_e": {"Sc1": 1.63, "C2": -0.19, "C4": -0.14, "C6": -0.12, "C8": -0.16, "C10": -0.13, "C12": -0.15, "C14": -0.15, "C16": -0.12, "C18": -0.13, "C20": -0.16, "Cl22": -0.76, "Al23": 1.71, "C24": -0.69, "C28": -0.71, "Cl32": -0.83}, "work_function_eV": {"clean": 4.43, "with_it": 4.15}, "d_band_centre_of_the_bonded_atoms_when_clean_eV": 1.96, "largest_move_of_a_slab_atom_Å": 0.23, "wavenumbers_cm-1": "44i 23 36 44 56 58 70 75 87 95 97 100 103 114 119 130 132 143 153 162 179 193 197 203 208 220 232 268 307 320 537 586 590 593 597 597 616 647 674 690 713 755 762 785 792 796 820 821 825 832 852 887 891 899 976 986 1017 1019 1038 1040 1058 1065 1130 1134 1157 1164 1229 1237 1352 1355 1362 1364 1388 1392 1394 1398 1418 1421 1423 1433 2918 2922 2929 2992 2998 3008 3011 3050 3102 3119 3125 3130 3133 3142 3154 3159", "structure_Å": "Sc1 0.00 0.00 2.84; C2 1.22 -2.33 2.70; H3 1.59 -3.03 1.94; C4 0.05 -2.52 3.49; H5 -0.77 -3.20 3.25; C6 0.19 -1.74 4.65; H7 -0.53 -1.71 5.47; C8 1.41 -1.02 4.57; H9 1.81 -0.33 5.31; C10 2.06 -1.41 3.37; H11 3.03 -1.07 3.02; C12 -2.33 1.04 2.98; H13 -3.15 0.90 2.27; C14 -2.14 0.23 4.13; H15 -2.70 -0.67 4.37; C16 -1.13 0.84 4.92; H17 -0.77 0.49 5.88; C18 -0.67 1.99 4.24; H19 0.12 2.67 4.58; C20 -1.41 2.12 3.04; H21 -1.33 2.95 2.34; Cl22 2.01 1.79 2.45; Al23 3.11 4.66 2.47; C24 1.48 5.19 3.45; H25 1.26 6.26 3.32; H26 0.59 4.63 3.11; H27 1.61 5.00 4.53; C28 4.71 4.00 3.42; H29 4.88 2.92 3.26; H30 5.63 4.52 3.12; H31 4.57 4.16 4.51; Cl32 4.06 7.09 2.04; Al(s) 1.42 -0.14 -0.19; Al(s) -1.26 -1.05 0.02; Sc(s) 0.95 -2.90 -0.15; Sc(s) 2.02 2.68 0.01; Al(s) 2.45 5.48 -0.17; Al(s) 4.80 3.69 -0.01; Sc(s) 3.15 8.37 -0.05; Al(s) 5.45 6.51 -0.09"}}, "notes": ["ScCp2Cl* is taken as it lands from the gas, with no full bond from its Sc to the slab. A form with one may be much lower, and may be the one in which it lands on another face.", "Al(CH3)2Cl* is taken as it lands from the gas, with no full bond from its Al to the slab. A form with one may be much lower, and may be the one in which it lands on another face.", "Whatever has over nine atoms other than H is in a wider cell than the rest. Each energy is taken against its own cell's clean slab.", "Past the top further bonds part, to give ScCp2* + Al(CH3)2Cl* + Cl*, so the path doesn't end at the equation's products, and any backward rate follows only from detailed balance.", "In optB88-vdW the top lies below the reactants or the products, so the barrier is only the rise to the higher of those."], "run_times": ["a search for a fragment's poses with the learned potential PET-MAD (134 atoms): 1,449 s on 16 vCPUs (Intel Xeon).", "a search for a step's saddles with the learned potential PET-MAD (144 atoms): 3,571 s on 16 vCPUs (Intel Xeon).", "rev-vdW-DF2 search for a saddle and its ends in our DFT code, with the learned potential PET-MAD choosing the steps (144 atoms): 4,575 s on 16 vCPUs (AMD EPYC).", "rev-vdW-DF2 relaxation of a slab in our DFT code (112 atoms): 53 s on 16 vCPUs (AMD EPYC).", "rev-vdW-DF2 single point on a slab in our DFT code, with a search for lower electronic states, 3 runs (112 to 144 atoms): 47 to 405 s each on 16 vCPUs (AMD EPYC).", "r²SCAN+rVV10 single point on a slab in our DFT code, with a search for lower electronic states, 2 runs (112 to 144 atoms): 153 to 301 s each on 16 vCPUs (AMD EPYC, Intel Xeon).", "optB88-vdW single point on a slab in our DFT code, with a search for lower electronic states, 2 runs (112 to 144 atoms): 37 to 65 s each on 16 vCPUs (AMD EPYC).", "RPBE single point on a slab in our DFT code, with a search for lower electronic states, 2 runs (112 to 144 atoms): 37 to 42 s each on 16 vCPUs (AMD EPYC).", "searches for saddles and their ends with a learned potential, and not DFT (144 atoms): 31 s on one shared H100.", "rev-vdW-DF2 force constants of an adsorbate by finite differences in our DFT code, 6 runs (144 atoms): 693 to 1,284 s each on 16 vCPUs (AMD EPYC, Intel Xeon)."]}